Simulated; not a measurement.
{"formula": "V2IrGe", "space_group": "P2_1/m", "property": "magnetic ground state among collinear orders", "method": {"name": "r²SCAN", "program": "dft", "known_error": "On metals of V to Ni other than oxides and halides in our tests, it told rightly whether a magnet has a net moment or is an antiferromagnet in 82 of 96, made strong magnets' net moments 14% too large on average, and gave moments to 13 of 22 that have no magnetic order. Its competing phases and elements may have used any of our builds. Put on one zero, their energies agreed within 0.13 meV per atom in nine of ten, but about one magnetic run in fifty ended in another state."}, "notes": ["The moments are spins alone, and a site's is that within a sphere whose radius is about 0.4 of its atom's shortest bond.", "A label such as V1 counts that element's sites, in the structure's order.", "The values with spin–orbit coupling rest on a further run, with no atom moved and the spins started along c. All the others leave it out.", "Plain r²SCAN's moments in the antiferromagnetic metals that we tested were about right where the measured ones are large, but 1 to 2 μB too high where those are about 2 μB or less. Plain r²SCAN also gives moments, small or large, to many metals that have no magnetic order."], "caution": "Some of these results are doubtful; see the notes after them.", "values": {"magnetic_order": "antiferromagnetic", "kind_of_order_is_decided_in_this_method": false, "net_moment_μB_per_formula_unit": 0.0, "site_moments_μB": {"V1": [0.67, -0.67], "V2": [1.12, -1.12], "Ir": [0.06, -0.06]}, "with_spin_orbit": {"sizes_of_spin_moments_μB": {"V": {"from": 0.64, "to": 1.09}}}, "without_it_on_the_same_k_points": {"sizes_of_spin_moments_μB": {"V": {"from": 0.67, "to": 1.11}}}, "list_of_orders": [{"order": "the ground state's order (spins opposed in all of the V1–V2 pairs at 2.60 Å, all at 2.64 Å, none at 2.68 Å, none of the V1–V1 pairs at 3.98 Å and none of the V1–V2 pairs at 4.82 Å)", "energy_meV_per_magnetic_atom": -17.5}, {"order": "spins opposed in all of the V1–V2 pairs at 2.60 Å, all at 2.64 Å, all at 2.68 Å, none of the V1–V1 pairs at 3.98 Å and all of the V1–V2 pairs at 4.82 Å", "energy_meV_per_magnetic_atom": -10.4}, {"order": "spins opposed in all of the V1–V2 pairs at 2.60 Å, all at 2.64 Å, half at 2.68 Å, half of the V1–V1 pairs at 3.98 Å and all of the V1–V2 pairs at 4.82 Å", "energy_meV_per_magnetic_atom": -9.9}, {"order": "no moments", "energy_meV_per_magnetic_atom": 0}]}, "structure": {"cell": {"a": 5.249, "b": 4.325, "c": 5.33, "beta": 114.23}, "sites": [["V", "2e", 0.1265, 0.25, 0.3417], ["V", "2e", 0.6274, 0.25, 0.3566], ["Ir", "2e", 0.1724, 0.25, 0.8403], ["Ge", "2e", 0.6708, 0.25, 0.8528]], "relaxed_in": "r²SCAN", "starting_structure": "a calculated one from the Alexandria database"}, "ground_state": {"method": "r²SCAN", "program": "dft", "energy_above_hull_meV_per_atom": 117}, "notes_on_the_results": {"notes": ["By their coarse meshes of k-points, the list's energies can be several meV off.", "The magnetic order is undecided, since the lowest states are too close to rank with confidence. One of them has a net moment of 0.4 μB per formula unit, and the values are for another. Spins are opposed in all of the V1–V2 pairs at 2.60 Å and in all at 2.65 Å.", "This is the lowest state found from 28 collinear starts. The list's distances and energies, per V, are from rougher runs with fewer k-points, on the structure relaxed from parallel spins. With the two compared states relaxed and with the full k-points, this state lies 21 meV per V below the state without moments. The list leaves out further states, from −6.1 up."]}}